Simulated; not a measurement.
{"formula": "NaTlReCl6", "space_group": "P-31c", "property": "magnetic ground state among collinear orders", "method": {"name": "r²SCAN+rVV10", "program": "dft", "known_error": "On insulators without a U in our tests, it told rightly whether a magnet has a net moment or is an antiferromagnet in 124 of 135, missed measured ordered moments by 0.4 μB on average, and gave an order to 9 of 22 that really have none. Its competing phases and elements may have used any of our builds. Put on one zero, their energies agreed within 0.13 meV per atom in nine of ten, but about one magnetic run in fifty ended in another state."}, "notes": ["The moments are spins alone, and a site's is that within a sphere whose radius is about 0.4 of its atom's shortest bond. That holds only a third to three quarters of a 4d or 5d ion's spin.", "The values with spin–orbit coupling rest on a further run, with no atom moved and the spins started along c. All the others leave it out.", "Without a U, the gap in r²SCAN+rVV10 of a compound with moments on an open d shell can be several times too narrow.", "With spin–orbit coupling a gap in r²SCAN+rVV10 is usually too narrow, so it needn't be nearer the real one than the gap without.", "The magnetic orders were compared without spin–orbit coupling, which is strong on Re, and can change which is lowest."], "caution": "Some of these results are doubtful; see the notes after them.", "structure": {"cell": {"a": 6.817, "c": 12.764}, "sites": [["Na", "2c", "1/3", "2/3", 0.25], ["Tl", "2b", 0, 0, 0], ["Re", "2d", "2/3", "1/3", 0.25], ["Cl", "12i", 0.044, 0.3927, 0.6421]], "relaxed_in": "r²SCAN+rVV10", "starting_structure": "a calculated one from the Alexandria database"}, "values": {"magnetic_order": "antiferromagnetic", "kind_of_order_is_decided_in_this_method": true, "net_moment_μB_per_formula_unit": 0.0, "site_moments_μB": {"Re": [1.81, -1.81], "Cl": [0.05, -0.05]}, "with_spin_orbit": {"sizes_of_spin_moments_μB": {"Re": 1.77}}, "without_it_on_the_same_k_points": {"sizes_of_spin_moments_μB": {"Re": 1.81}}, "list_of_orders": [{"order": "the ground state's order (spins opposed in 2/3 of the Re–Re pairs at 6.82 Å and 1/3 at 7.50 Å)", "energy_meV_per_magnetic_atom": -7.1}, {"order": "spins opposed in 2/3 of the Re–Re pairs at 6.82 Å and half at 7.50 Å", "energy_meV_per_magnetic_atom": -6.6}, {"order": "spins opposed in 2/3 of the Re–Re pairs at 6.82 Å and 2/3 at 7.50 Å", "energy_meV_per_magnetic_atom": -6.1}, {"order": "spins opposed in none of the Re–Re pairs at 6.82 Å and all at 7.50 Å", "energy_meV_per_magnetic_atom": -5.9}, {"order": "parallel spins", "energy_meV_per_magnetic_atom": 0}]}, "ground_state": {"method": "r²SCAN+rVV10", "program": "dft", "energy_above_hull_meV_per_atom": 64}, "notes_on_the_results": {"notes": ["By their coarse meshes of k-points, the list's energies can be several meV off.", "Spins are opposed in 2/3 of the Re–Re pairs at 6.82 Å and in 1/3 at 7.50 Å. The spins form (100) layers 2.0 to 3.9 Å apart, two up and two down. With its spins parallel, the net moment is 3.00 μB per formula unit, which counts the spin outside the spheres too.", "This is the lowest state found from seven collinear starts. The list's distances and energies, per Re, are from rougher runs with fewer k-points, on the structure relaxed from parallel spins. With the two compared states relaxed and with the full k-points, this state lies 7.1 meV per Re below parallel spins. The list leaves out further states, from −3.0 up.", "The ground state's band edges weren't searched for again with spin–orbit coupling, so its gap with that may be too wide."]}}